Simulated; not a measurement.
{"formula": "Ag2AlBSe4", "space_group": "I-4", "property": "lattice thermal conductivity", "of": {"temperature_K": 300}, "method": {"name": "the phonons' Boltzmann equation with three-phonon, four-phonon and isotope scattering, and wave-like tunnelling between branches, on forces from r²SCAN", "program": "The DFT code, phono3py 4.13 and FourPhonon 1.3, with our own scripts for the force constants", "known_error": "In our test of r²SCAN near 300 K on 7 crystals with such strongly damped phonons, it was typically a factor of 1.4 from the measured value, and mostly too low."}, "notes": ["The crystal is taken as perfectly ordered, and any mixing of its elements on one kind of site, as in a solid solution, would usually lower the conductivity, and greatly if their masses differ widely.", "The conductivity is a mean over directions, for the perfect lattice as it is at 0 K, whether or not that survives to this temperature.", "The force constants were fitted to the forces in 178 randomly displaced supercells, with Born charges found by perturbation theory with r²SCAN.", "The strongest bonds set the cubic forces' share, which says little of a loosely held atom.", "The carriers' medians are weighted by the heat that each mode carries, and that of the free path needn't be the product of the other two. These medians follow whichever modes still carry the heat, so more scattering can raise them.", "Branches are counted from the lowest at each wavevector.", "The phonons' mesh has 1,210 wavevectors, and a listed mode's share of the heat is that of all its equivalent wavevectors together. The modes nearest Γ also stand for the longer waves that the mesh misses, so their shares, and those of the lowest frequencies, depend on the mesh. The four-phonon rates are sampled at random, so the lifetime and share of a mode that is scattered mostly that way can be far off.", "Tunnelling between branches is in the conductivity, and is left out of the shares of the heat and of the medians.", "The grains' walls are taken to scatter every phonon. The values by axis within one grain have the bulk crystal's tunnelling.", "An element's sites are numbered in the order in which the structure lists them.", "Wavevectors q are in the reciprocal axes of the conventional cell.", "The remaining notes are on the crystal's structure and ground state.", "r²SCAN puts Cu's and Ag's filled d levels too high, so such a compound's gap is typically 0.6 to 1.1 eV too narrow, and can close."], "caution": "Some of these results are doubtful; see the notes after them.", "values": {"conductivity_W_per_m_K": 0.74, "conductivity_by_axis_W_per_m_K": {"a": 0.81, "b": 0.81, "c": 0.61}, "isotopically_pure_conductivity_W_per_m_K": 0.75, "conductivity_in_100_nm_grains_W_per_m_K": 0.67, "conductivity_by_axis_within_one_100_nm_grain_W_per_m_K": {"a": 0.72, "b": 0.72, "c": 0.55}, "frequency_below_which_heat_is_carried_in_100_nm_grains_cm-1": {"50%": 40, "90%": 160}, "percent_of_heat_by_the_lowest_three_branches_in_100_nm_grains": 51, "lattice_thermal_diffusivity_mm2_per_s": 0.44, "isochoric_heat_capacity_MJ_per_m3_K": 1.7, "heat_carriers": {"median_free_path_nm": 4.5, "median_speed_km_per_s": 1.3, "median_lifetime_ps": 3.8, "percent_of_heat_capacity_that_carries_half_the_heat": 2.0}, "frequency_below_which_heat_is_carried_cm-1": {"50%": 37, "90%": 140}, "percent_of_heat_by_frequency_cm-1": {"0 to 20": 15, "20 to 40": 39, "40 to 60": 24, "60 to 80": 3, "80 to 100": 2, "100 to 120": 4, "120 to 140": 3, "140 to 160": 1, "160 to 180": 2, "180 to 200": 2, "over 200": 4}, "percent_of_heat_by_branch": {"1": 15, "2": 22, "3": 18, "4": 8, "5": 15, "6": 3, "7 to 24": 19}, "modes_that_carry_the_most_heat": [{"branch": 2, "at": "q = (1/11, 0, 0)", "equivalent_wavevectors": 4, "frequency_cm-1": 12, "speed_km_per_s": 2.2, "lifetime_ps": 44, "percent_of_heat": 5.0}, {"branch": 3, "at": "q = (1/11, 0, 0)", "equivalent_wavevectors": 4, "frequency_cm-1": 21, "speed_km_per_s": 4.0, "lifetime_ps": 13, "percent_of_heat": 4.8}, {"branch": 3, "at": "q = (0, 0, 1/5)", "equivalent_wavevectors": 2, "frequency_cm-1": 24, "speed_km_per_s": 3.4, "lifetime_ps": 18, "percent_of_heat": 3.3}, {"branch": 1, "at": "q = (1/11, 0, 1/5)", "equivalent_wavevectors": 8, "frequency_cm-1": 13, "speed_km_per_s": 1.5, "lifetime_ps": 20, "percent_of_heat": 2.1}, {"branch": 5, "at": "q = (1/11, 1/11, 1/5)", "equivalent_wavevectors": 8, "frequency_cm-1": 43, "speed_km_per_s": 2.9, "lifetime_ps": 5.8, "percent_of_heat": 2.0}, {"branch": 5, "at": "q = (2/11, 0, 0)", "equivalent_wavevectors": 4, "frequency_cm-1": 41, "speed_km_per_s": 3.5, "lifetime_ps": 8.0, "percent_of_heat": 1.7}, {"branch": 5, "at": "q = (1/11, 0, 1/5)", "equivalent_wavevectors": 8, "frequency_cm-1": 37, "speed_km_per_s": 2.7, "lifetime_ps": 5.0, "percent_of_heat": 1.7}, {"branch": 5, "at": "q = (1/11, 1/11, 0)", "equivalent_wavevectors": 4, "frequency_cm-1": 33, "speed_km_per_s": 3.4, "lifetime_ps": 6.5, "percent_of_heat": 1.5}], "heat_capacity_weighted_anharmonic_linewidth_percent_of_frequency": 4.7, "cubic_forces_at_classical_thermal_displacements_percent_of_harmonic": 20, "four_phonon_percent_of_heat_carrying_phonons_scattering": 26, "tunnelling_percent_of_conductivity": 22}, "structure": {"cell": {"a": 5.87, "c": 10.145}, "sites": [["Ag", "2a", 0, 0, 0], ["Ag", "2c", 0, 0.5, 0.25], ["Al", "2b", 0, 0, 0.5], ["B", "2d", 0, 0.5, 0.75], ["Se", "8g", 0.191, 0.2773, 0.635]], "relaxed_in": "r²SCAN", "starting_structure": "a calculated one from the Alexandria database"}, "ground_state": {"method": "r²SCAN", "program": "dft", "energy_above_hull_meV_per_atom": 37, "magnetic_order": "none"}, "notes_on_the_results": {"notes": ["The conductivity would be 33% higher without four-phonon scattering, and 2% lower in the relaxation-time approximation.", "Our own correction for the longest sound waves, which phono3py's mesh samples poorly, gives 8% of the conductivity.", "Tunnelling isn't calculated again for the mean values without four-phonon scattering, with one isotope of each element and in grains, but is held at 0.16 W/(m K).", "By the fitted force constants, the lowest optical mode at Γ is 26 cm⁻¹, moving the atoms mostly perpendicular to c, with 66% of its kinetic energy on Ag (37% on Ag2 and 30% on Ag1) and 32% on Se; and the lowest mode of the waves that double the cell, at q = (1/2, 0, 1/2), is 28 cm⁻¹, with 58% of its kinetic energy on Ag (33% on Ag2 and 25% on Ag1) and 39% on Se. Under 40 cm⁻¹ the fit can be off by tens of cm⁻¹, and can hide a weak instability.", "At 300 K its phonons are strongly damped. Heat then also shifts their frequencies, which is left out, and can change the value by a third or more.", "A separate calculation of its harmonic spectrum, by frozen waves, found no imaginary mode at its own wavevectors."]}, "run_times": {"this_property": ["Drawing of randomly displaced supercells: 2 s on 4 vCPUs (AMD EPYC).", "r²SCAN single point, 74 runs: from 10 s (40 atoms, 9 k-points) to 23 s (40 atoms, 12 k-points) on 16 vCPUs (AMD EPYC), summing to 18 min.", "r²SCAN single point, 108 runs: from 17 s (24 atoms, 12 k-points) to 51 s (32 atoms, 12 k-points) on 4 vCPUs (AMD EPYC), summing to 59 min.", "r²SCAN DFPT permittivity and Born charges with their ground state (8 atoms, 5×5×5 k-mesh, further k-points of its own for the field's response): 31 s on 16 vCPUs (AMD EPYC).", "phono3py and FourPhonon, phonon Boltzmann transport with three-phonon scattering and randomly sampled four-phonon processes, after a fit of force constants to given forces (8 atoms, 1,210 three-phonon q-points): 2.7 min on 16 vCPUs (AMD EPYC).", "Together these used 9.7 vCPU-hours."]}}